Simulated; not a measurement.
{"formula": "Ge4SeS3", "space_group": "P-1", "property": "a dopant's or impurity's charge states, levels and formation energy", "of": {"defect": "Fe on Ge's site", "site": ["Ge", "2i", 0.3783, 0.2491, 0.8775]}, "series": ["Guests on Ge's site in Ge4SeS3 (P-1)", "Fe on Ge's site in different crystals"], "results": {"r²SCAN+rVV10": {"method": {"name": "r²SCAN+rVV10 supercell at one k-point, searched from several starting structures in PBEsol, corrected for its size, and set against HSE06's band edges, with the energies of the states that are stable or nearly so from a larger supercell of 144 atoms at four k-points", "program": "VASP 6.6.1 for the supercells and the alignment of the band edges, and our DFT code for the host's permittivities, gap in HSE06 and competing phases, with our own scripts for the search, the relaxations and the size correction", "known_error": "As it's run here, against 45 measured levels of 3d metals on a site (19 in Si or Ge), this method was 0.21 eV off on average, or 17% of the gap (101% at worst), and mostly too high, where guessing mid-gap is 24% off. Any that it didn't find in the gap (8) count as at its edge. That missed our pass mark, since it often mistook the change from one guest to another. As it's run here, 30 levels of 3d metals were 0.19 eV from measured ones on average, or 22% of their mean depth, and mostly too high. Any that it didn't find in the gap (1) count as at its edge. The tests of the method as it's run here weren't blind: the calculation, and our rules for which values count, were refined after results on those cases had been seen, though nothing was fitted to them. With earlier builds and no larger supercell, a blind test passed our mark on 28 levels of Ti to Cu, nearly all in tetrahedral semiconductors, whose depths were 0.18 eV from measured ones on average (21% of the mean depth), though both in gaps of over 3.5 eV were 0.8 eV too high. Formation energies were checked only for 8 interstitial 3d metals in Si, and were 0.43 eV (16%) from measured ones on average, and mostly too low.", "formation_energies": "They are VASP's, all lowered by 0.02 eV, which is our DFT code's difference from it on single points at a charge of 0, each with its own elements. That is because VASP's PAW files here are lighter."}, "values": {"host_band_gap_in_HSE06_eV": 1.62, "stable_charges": [0, -1, -2], "transition_levels": [{"charges": "0/-1", "above_valence_band_eV": 1.13, "below_conduction_band_eV": 0.49}, {"charges": "-1/-2", "above_valence_band_eV": 1.39, "below_conduction_band_eV": 0.23}], "formation_energy_with_fermi_level_at_valence_band_top_eV": {"+1": 1.0, "0": 0.93, "-1": 2.05, "-2": 3.44}, "formation_energy_with_fermi_level_in_mid_gap_eV": 0.93, "growth_for_these_energies": {"favours_the_defect": "most", "chemical_potentials_from_elements_at_0_K_eV": {"Fe": -0.56, "Ge": 0.0}, "in_equilibrium_with": ["the phases into which the crystal would decompose, in its place", "elemental Ge", "solid GeS₂ from the Materials Project", "solid Fe₂GeS₄ from our own calculations"]}, "unpaired_electrons": {"0": 4, "-1": 3, "-2": 4}}, "bader_charges": {"method": "Bader's partition of r²SCAN+rVV10's density in our DFT code, on VASP's structures and spins, in units of e. They are usually much smaller than formal charges.", "by_the_cell's_charge": {"0": {"guest": 1.05, "atom_that_it_replaces": 0.86, "nearest_neighbours": [{"element": "S", "count": 4, "mean_charge": -0.91, "in_the_perfect_crystal": -0.86}]}, "−1": {"guest": 0.81, "atom_that_it_replaces": 0.86, "nearest_neighbours": [{"element": "S", "count": 4, "mean_charge": -0.91, "in_the_perfect_crystal": -0.86}]}, "−2": {"guest": 0.76, "atom_that_it_replaces": 0.86, "nearest_neighbours": [{"element": "Ge", "count": 2, "in_the_perfect_crystal": 0.83}, {"element": "S", "count": 3, "mean_charge": -0.93, "in_the_perfect_crystal": -0.86}]}}}, "second_code": {"method": "Our DFT code repeated the stable states in r²SCAN+rVV10 as single points on VASP's structures and spins, with its own PAW files and its own energies of the elements. It then searched each for a lower electronic state, with the spin free and the atoms held. The structures, the band edges, any change in a larger supercell and any hydrogen-like estimate are taken from the first calculation, so those aren't checked.", "levels_above_valence_band": {"(0/−1)": {"VASP_eV": 1.13, "dft_eV": 1.16, "difference_as_percent_of_the_gap": 2.0}, "(−1/−2)": {"VASP_eV": 1.39, "dft_eV": 1.41, "difference_as_percent_of_the_gap": 1.1}}, "formation_energy_from_the_elements_in_mid_gap": {"VASP_eV": 0.39, "difference_as_percent": -4.4}, "search_by_charge": {"0": "It found no state more than 0.05 eV lower.", "−1": "It found no state more than 0.05 eV lower.", "−2": "It found no state more than 0.05 eV lower."}}}, "HSE06": {"method": {"name": "HSE06 supercell at one k-point, with the atoms relaxed from where r²SCAN+rVV10 left them after a search in PBEsol, and also from where the other hybrid did, and corrected for its size, with r²SCAN+rVV10's changes of energy in a larger supercell of 144 atoms at four k-points", "program": "Our DFT code, after the semilocal runs in VASP 6.6.1, with our own scripts for the search, the relaxations and the size correction", "known_error": "As it's run here, against 45 measured levels of 3d metals on a site (19 in Si or Ge), this method was 0.18 eV off on average, or 16% of the gap (101% at worst), where guessing mid-gap is 24% off. Any that it didn't find in the gap (7) count as at its edge. That missed our pass mark, since it often mistook the change from one guest to another. As it's run here, 30 levels of 3d metals were 0.18 eV from measured ones on average, or 21% of their mean depth. Any that it didn't find in the gap (5) count as at its edge. The tests of the method as it's run here weren't blind: the calculation, and our rules for which values count, were refined after results on those cases had been seen, though nothing was fitted to them."}, "values": {"host_band_gap_eV": 1.64, "stable_charges": [0, -2], "further_charges_may_be_stable": true, "transition_levels": [{"charges": "0/-2", "above_valence_band_eV": 1.49, "below_conduction_band_eV": 0.15}]}}, "DD-RSH-CAM": {"method": {"name": "DD-RSH-CAM supercell at one k-point, with the atoms relaxed from where r²SCAN+rVV10 left them after a search in PBEsol, and also from where the other hybrid did, and corrected for its size, with r²SCAN+rVV10's changes of energy in a larger supercell of 144 atoms at four k-points", "program": "Our DFT code, after the semilocal runs in VASP 6.6.1, with our own scripts for the search, the relaxations and the size correction", "known_error": "As it's run here, against 42 measured levels of 3d metals on a site (19 in Si or Ge), this method was 0.23 eV off on average, or 19% of the gap (89% at worst), where guessing mid-gap is 24% off. Any that it didn't find in the gap (7) count as at its edge. That missed our pass mark, since it often mistook the change from one guest to another. It gave no value for 3 more. As it's run here, 27 levels of 3d metals were 0.44 eV from measured ones on average, or 51% of their mean depth. We count that as a miss. Any that it didn't find in the gap (7) count as at its edge. It gave no value for 3 more, which may be the harder ones. The tests of the method as it's run here weren't blind: the calculation, and our rules for which values count, were refined after results on those cases had been seen, though nothing was fitted to them."}, "values": {"host_band_gap_eV": 1.57, "stable_charges": null, "transition_levels": [{"charges": "0/-1", "above_valence_band_eV": null, "below_conduction_band_eV": null}, {"charges": "-1/-2", "above_valence_band_eV": null, "below_conduction_band_eV": null}]}}}, "formation_energy_from_the_elements_in_mid_gap": {"about": "The guest comes from its element at 0 K, and any atom that it replaces returns to its own, so no compound limits their chemical potentials. The Fermi level is in the middle of HSE06's gap, and each method has its own lowest charge there. The elements have r²SCAN's structures and magnetic orders in each method, but for weak moments and moves worth under 0.05 eV, and any change that r²SCAN found in a larger supercell is added in each. Unless it's noted otherwise, the r²SCAN and rev-vdW-DF2 values are VASP's, shifted by our DFT code's difference from it on single points in r²SCAN. The HSE06 value comes from the same code and supercells as its levels, with no dispersion forces. The rev-vdW-DF2 value comes from single points in VASP on r²SCAN's structures and spins, at each charge within 0.5 eV of the lowest in r²SCAN. HSE06's and rev-vdW-DF2's formation energies haven't been checked against measurements. HSE06's value rests on elemental Fe, and a hybrid is poorly suited to a magnetic metal.", "r²SCAN+rVV10": {"program": "VASP, shifted towards our DFT code", "charge": 0}, "HSE06": {"program": "our DFT code", "charge": 0, "energy_eV": -0.51, "by_charge_with_fermi_level_at_valence_band_top_eV": {"0": -0.51, "−2": 2.47}}, "rev-vdW-DF2": {"program": "VASP, shifted towards our DFT code", "charge": 0, "energy_eV": 1.07}}, "explaining_quantities": {"about": "These are for the first supercell, and the charges that came out stable, except those whose energy is only an estimate. Each functional relaxes from the last one's structure, and stops once it's predicted to gain under 8 meV more (16 in r²SCAN, after its first step), so distances may be a few hundredths of an Å off its own minimum, or still the last one's. One k-point can split bonds that should be equal, by as much as 6% for a soft centre in a narrow gap, and so a splitting of that size doesn't show a real distortion. A guest's move off its site may be false too. Orbitals are Kohn–Sham ones at the supercell's one k-point, which misses the band edges, and count from that functional's own valence-band top with no correction for the cell's charge, so they aren't transition levels. The nearest atoms needn't all be bonded.", "host_band_edges_on_r²SCAN+rVV10's_structure_with_the_mean_potentials_aligned": {"r²SCAN+rVV10": {"valence_band_top_eV": 0.0, "conduction_band_bottom_eV": 1.24}, "HSE06": {"valence_band_top_eV": -0.19, "conduction_band_bottom_eV": 1.43}}, "host_static_permittivity_in_r²SCAN_principal_values": [16.8, 17.2, 20.9], "r²SCAN+rVV10": {"moments_and_shares": "within VASP's atomic spheres", "nearest_atoms_of_the_replaced_atom_Å": {"S": [2.44, 2.44, 2.45]}, "by_charge": {"0": {"nearest_atoms_Å": {"S": [2.33, 2.33, 2.44, 2.61]}, "guest_off_its_site_Å": 0.7, "largest_move_of_a_host_atom_Å": 0.55, "the_cell's_moment_μB": 4, "moment_on_the_guest_μB": 3.4, "highest_filled_orbital": {"eV": -0.17, "percent_on_the_guest": 74}, "lowest_empty_orbital": {"eV": 0.85, "percent_on_the_guest": 84}}, "-1": {"nearest_atoms_Å": {"S": [2.39, 2.41, 2.46, 2.54], "Ge": [2.94]}, "guest_off_its_site_Å": 0.71, "largest_move_of_a_host_atom_Å": 0.7, "the_cell's_moment_μB": 3, "moment_on_the_guest_μB": 2.99, "highest_filled_orbital": {"eV": 0.8, "percent_on_the_guest": 84}, "lowest_empty_orbital": {"eV": 1.32, "percent_on_the_guest": 5}}, "-2": {"nearest_atoms_Å": {"S": [2.36, 2.36, 2.37], "Ge": [2.55, 2.56]}, "guest_off_its_site_Å": 1.23, "largest_move_of_a_host_atom_Å": 0.55, "the_cell's_moment_μB": 4, "moment_on_the_guest_μB": 3.08, "highest_filled_orbital": {"eV": 0.59, "percent_on_the_guest": 12}, "lowest_empty_orbital": {"eV": 1.07, "percent_on_the_guest": 50}}}}, "HSE06": {"moments_and_shares": "Hirshfeld's and Voronoi's, in our DFT code", "nearest_atoms_of_the_replaced_atom_Å": {"S": [2.43, 2.44, 2.44]}, "by_charge": {"0": {"nearest_atoms_Å": {"S": [2.36, 2.36, 2.47, 2.65]}, "guest_off_its_site_Å": 0.66, "largest_move_of_a_host_atom_Å": 0.49, "the_cell's_moment_μB": 4, "moment_on_the_guest_μB": 3.58, "highest_filled_orbital": {"eV": -0.22, "percent_on_the_guest": 0}, "lowest_empty_orbital": {"eV": 1.7, "percent_on_the_guest": 7}}, "-2": {"nearest_atoms_Å": {"S": [2.39, 2.4, 2.45], "Ge": [2.64, 2.65]}, "guest_off_its_site_Å": 1.16, "largest_move_of_a_host_atom_Å": 0.51, "the_cell's_moment_μB": 4, "moment_on_the_guest_μB": 3.46, "highest_filled_orbital": {"eV": 0.67, "percent_on_the_guest": 6}, "lowest_empty_orbital": {"eV": 1.74, "percent_on_the_guest": 8}}}}, "DD-RSH-CAM": {"moments_and_shares": "Hirshfeld's and Voronoi's, in our DFT code", "nearest_atoms_of_the_replaced_atom_Å": {"S": [2.44, 2.44, 2.45]}, "by_charge": {"0": {"is_settled": false, "nearest_atoms_Å": {"S": [2.41, 2.41, 2.53, 2.68]}, "guest_off_its_site_Å": 0.61, "largest_move_of_a_host_atom_Å": 0.43, "the_cell's_moment_μB": 4, "moment_on_the_guest_μB": 3.76, "highest_filled_orbital": {"eV": -0.21, "percent_on_the_guest": 0}, "lowest_empty_orbital": {"eV": 1.65, "percent_on_the_guest": 4}}, "-1": {"is_settled": false, "nearest_atoms_Å": {"S": [2.45, 2.46, 2.58, 2.69]}, "guest_off_its_site_Å": 0.6, "largest_move_of_a_host_atom_Å": 0.44, "the_cell's_moment_μB": 5, "moment_on_the_guest_μB": 3.84, "highest_filled_orbital": {"eV": 1.18, "percent_on_the_guest": 7}, "lowest_empty_orbital": {"eV": 1.62, "percent_on_the_guest": 3}}, "-2": {"is_settled": false, "nearest_atoms_Å": {"S": [2.44, 2.46, 2.69, 2.81], "Ge": [2.79, 2.8]}, "guest_off_its_site_Å": 0.76, "the_cell's_moment_μB": 4, "moment_on_the_guest_μB": 3.75, "highest_filled_orbital": {"eV": 0.72, "percent_on_the_guest": 7}, "lowest_empty_orbital": {"eV": 1.72, "percent_on_the_guest": 1}}}}}, "structure": {"host": {"relaxed_in": "r²SCAN+rVV10", "relaxed_by": "our DFT code", "cell": {"a": 5.773, "b": 5.773, "c": 11.269, "alpha": 101.96, "beta": 101.63, "gamma": 101.46}, "sites": [["Ge", "2i", 0.1141, 0.2519, 0.1172], ["Ge", "2i", 0.2436, 0.6238, 0.6297], ["Ge", "2i", 0.2426, 0.8629, 0.371], ["Ge", "2i", 0.3783, 0.2491, 0.8775], ["Se", "2i", 0.299, 0.2985, 0.3499], ["S", "2i", 0.1939, 0.2135, 0.657], ["S", "2i", 0.2077, 0.6946, 0.1495], ["S", "2i", 0.2966, 0.8087, 0.8512]], "starting_structure": "an ordered model of a disordered alloy, made by putting other elements into a structure from the Materials Project or the Crystallography Open Database and relaxing it with the learned potential PET-OMat"}, "defect_in_r²SCAN+rVV10": {"supercell_vectors_Å": [[2.353, -11.303, 0.0], [-11.546, -0.059, -0.001], [-3.515, 2.827, -10.665]], "the_16_nearest_atoms_from_the_guest_by_charge_Å": {"0": [["S", 2.1, 0.86, -0.53], ["S", -0.35, -2.24, -0.53], ["S", -0.91, 0.73, -2.14], ["S", 0.81, -0.7, 2.38], ["Ge", -2.59, -0.23, 2.13], ["Ge", -0.31, 2.53, 2.2], ["Ge", -2.7, -2.51, -0.24], ["Ge", 1.91, 3.22, -0.22], ["Ge", 2.41, 0.49, -2.91], ["Ge", 0.02, -2.48, -2.92], ["Ge", 3.24, -0.25, 2.17], ["Ge", 3.05, -2.43, -0.26], ["Ge", 0.91, -3.18, 2.21], ["S", -1.57, 3.66, -0.55], ["S", -3.9, 0.8, -0.58], ["Se", 2.54, -2.05, -2.74]], "-1": [["S", 2.17, 0.7, -0.69], ["S", -0.22, -2.29, -0.71], ["S", -0.86, 0.67, -2.21], ["S", 0.95, -0.87, 2.19], ["Ge", -0.25, 2.29, 1.82], ["Ge", -2.44, -0.34, 1.82], ["Ge", 2.01, 3.04, -0.4], ["Ge", -2.55, -2.61, -0.44], ["Ge", 3.36, -0.42, 1.95], ["Ge", 2.43, 0.39, -3.07], ["S", -1.53, 3.59, -0.77], ["Ge", 0.06, -2.52, -3.08], ["S", -3.86, 0.71, -0.81], ["Ge", 1.04, -3.35, 1.98], ["S", -2.61, 2.03, 2.32], ["Ge", 3.12, -2.54, -0.5]], "-2": [["S", 1.85, 0.88, -1.18], ["S", 1.04, -0.9, 1.93], ["S", -0.45, -2.01, -1.17], ["Ge", -2.22, -0.04, 1.26], ["Ge", -0.38, 2.14, 1.34], ["S", -1.16, 0.89, -3.34], ["Ge", 3.4, -0.36, 1.57], ["Ge", -2.78, -2.38, -0.91], ["Ge", 1.76, 3.24, -0.92], ["Ge", 1.06, -3.37, 1.62], ["Ge", 2.97, -2.39, -0.96], ["S", -2.73, 2.21, 1.8], ["Ge", 2.2, 0.55, -3.54], ["Ge", -0.1, -2.33, -3.53], ["S", 0.26, 2.0, 3.72], ["S", 3.18, 2.1, 1.86]]}}}, "notes": {"on all the methods": ["Charges from +2 to −2 were calculated, in a supercell of 64 atoms whose images lie 11.5 Å apart. There, at one mean-value k-point, away from Γ, VASP relaxed 178 defect structures with PBEsol, and then, with r²SCAN+rVV10, the best at each charge that the defect held. A relaxation stops, often at its first step in the second functional, once it is predicted to gain under 4 meV more in the first or 8 meV in the second (16 after its first step), and that gain is counted. One that runs out of steps may have up to 50 meV left. The size correction (after Kumagai and Oba) uses a static permittivity of 17 to 21 by axis. Of the structures in PBEsol, 48 began from random distortions on the reported site, at charges of +1, 0, −1 and −2, and ten of these came to no usable end. Where PBEsol left other forms near the best there, the lowest few were relaxed in r²SCAN+rVV10 too. Last, six in PBEsol began from the best structure of a nearby charge. That stage, with its finds carried to nearby charges, lowered the first supercell's own state by 0.28 eV at −2. Since the first supercell's size can decide between close structures, three more of them, at charges of 0 and −1, were relaxed in r²SCAN+rVV10 in a larger one too. No clearly lower state came of that. Each of three sites of Ge had its own search through the charges. The numbers here are for the site Ge4, on which the defect costs least in r²SCAN+rVV10, to within 0.1 eV, in mid-gap. Of the four sites that Ge has, only three were calculated.", "The levels on the other sites are only for information, and are from r²SCAN+rVV10's energies in the first supercell, counted from HSE06's valence-band top. On Ge1 it costs 0.01 eV more in mid-gap, and has (0/−1) at 1.14 eV; (−1/−2) at 1.37 eV. On Ge3 it costs 0.11 eV more in mid-gap, and has (0/−1) at 1.19 eV; (−1/−2) at 1.47 eV.", "An electron that might trap itself beside it wasn't sought.", "Only the nearest neighbours are listed, so longer bonds may be left out.", "An element's sites are numbered in the order in which the structure lists them.", "Every value leaves out spin–orbit coupling, which in r²SCAN+rVV10 hardly changes the host's gap.", "The host was relaxed with its symmetry kept. On a coarser k-mesh that both codes took, VASP's gap with the supercell's PAW files differs from our DFT code's in HSE06 by +0.005 eV (+0.3%), and in DD-RSH-CAM by +0.045 eV (+2.9%). The conduction-band bottom is set by our DFT code's gap, so depths below it from VASP's cells would change by as much against VASP's own.", "DD-RSH-CAM's share of exact exchange comes from the electronic permittivity in r²SCAN, and wasn't made self-consistent. Fitted to the screening in the random-phase approximation on r²SCAN's bands, its inverse range is 1.26 Å⁻¹.", "The search can still miss a lower structure. In 91 settled defects of a random sample, twelve further random starting structures at each charge that they held lowered the least energy at some Fermi level by over 0.1 eV in 11, in r²SCAN's first supercell. The median of those falls was 0.4 eV (17% of the gap), and the largest 1.9 eV. Counting unstable charges too, 27 of 424 states fell by over 0.1 eV. This record's values include no such further random structures.", "At a charge of −2, the stage with random starts replaced the search's earlier state, for a gain of under 0.5 eV. That earlier state didn't go on to any larger supercell or hybrid, where it could be the lower. ", "To scale any error here, 0.1 eV is 6.2% of this crystal's gap in HSE06. The tests and other runs of ours that the methods' notes cite mostly used earlier builds of the programs."], "on r²SCAN+rVV10": ["Aligned by the mean electrostatic potential, HSE06's valence-band top lies 0.19 eV below r²SCAN+rVV10's, and its conduction-band bottom 0.19 eV above r²SCAN+rVV10's, whose gap is 1.24 eV with the supercell's settings. Unless it is said below, a deep level stays put while those edges move, so its depth changes by that edge's shift.", "With r²SCAN+rVV10, VASP also relaxed the states that are stable or nearly so in a larger supercell, of 144 atoms whose images lie 15.3 Å apart, and corrected them likewise. That changed their energies by 0.00 eV at 0, −0.02 eV at −1 and 0.00 eV at −2. In that cell they and the perfect crystal were last relaxed with four k-points in place of one, which by itself changed their energies by up to 0.04 eV. One more state was run in that cell, but at a charge of +1, a carrier that was held in the first cell didn't stay localised there by our test, which can be too strict, so its energy is less sure. The results include those changes, while the structures and the relaxation that follows a capture are the first cell's. Any other charge takes the change of the nearest one that was repeated. Counting from the valence-band top, the first cell alone gave (0/−1) at 1.15 eV; (−1/−2) at 1.37 eV.", "No positive state was found to be stable in the gap (though the crossing (+1/0) lies only 0.07 eV inside the valence band).", "At a charge of 0, with four unpaired electrons and 91% of the atoms' spin on one Fe, it has 4 S at 2.33 to 2.61 Å, where Ge had 3 S at 2.44 Å, and lies 0.7 Å off the site. At a charge of −1, with three unpaired electrons and 94% of the atoms' spin on one Fe, it has 4 S at 2.39 to 2.54 Å, where Ge had 3 S at 2.44 Å, and lies 0.7 Å off the site. At a charge of −2, with four unpaired electrons and 85% of the atoms' spin on one Fe, it has 3 S at 2.36 Å and 2 Ge at 2.55 Å, where Ge had 3 S at 2.44 Å (of which 1 S is now 3.64 Å away), and lies 1.2 Å off the site.", "These energies put the crystal 27 meV per atom above its competing phases of other formulas, which is within the functional's error, so it is taken as level with them, which narrows the chemical potentials' range or fixes them.", "The atoms then move, by 4.3 amu^½ Å in mass-weighted distance, and give 0.22 eV to phonons, so the emission peaks at 0.91 eV. Of that relaxation, 0.06 eV is the correction for the cell's size, mostly for the ions' polarisation beyond it. The motion and its forces are only those within the cell. By the forces that set off that motion, the phonons' mean energy is 21 meV, and so the Huang–Rhys factor is 10. That makes the band 0.16 eV wide at half its height in the cold, and 0.26 eV at 300 K. The two states' parabolas cross 0.94 eV up, which is the classical barrier to capture without light. Any error in HSE06's gap passes into these energies. Stiff modes rule the phonons' mean energy, so the Huang–Rhys factor is a lower bound. This isn't the light of a transition within Fe's own d or f shells, which wasn't calculated. In our tests of an earlier version of this method in GaN, emission peaks were 0.15 to 0.9 eV too low, or 4 to 26% of its gap.", "Where Fe has a partly filled d or f shell, its levels are less sure, since r²SCAN misplaces such a shell. That near the conduction-band bottom, and at so high a charge, (−1/−2) may not lie in the gap at all, given the error of the correction for the cell's size.", "The chemical potentials rest on energies at 0 K in r²SCAN+rVV10, by our DFT code, of the elements, the host and any competing phases, each relaxed within its symmetry and searched for lower magnetic states in small cells. Those phases were picked from lists of known and predicted crystals by earlier calculations and learned potentials' estimates, so one may have been missed. Unmeasured cells that seem to be only the host with a little of the guest weren't counted."], "on HSE06": ["Our DFT code then relaxed the perfect cell and six of the defect's structures in HSE06, on the same lattice but without dispersion forces. The perfect cell's atoms moved by up to 0.02 Å, which gained 0.02 eV, and the defect's structures were given the same moves beforehand. The valence-band top and the gap of 1.64 eV are HSE06's by our DFT code for the crystal's own cell, whose atoms were relaxed likewise, but on a k-mesh and with its symmetry kept. That widened the gap by 0.02 eV.", "At each structure's end our DFT code searched for a lower electronic state, with the net spin free. The atoms were held in that search, so it can miss a state that is lower only once they have moved. At a charge of +1 it found a state 0.12 eV lower, with a net moment of 3.0 μB, which isn't counted, since a carrier is in a band or a wide orbital there, which gains too much by exchange with itself in so small a cell.", "At a charge of −2 the defect was also relaxed from the structure and spin that it has in DD-RSH-CAM, which gave no clearly lower state that it holds tightly.", "With r²SCAN+rVV10, VASP also relaxed the states that are stable or nearly so in a larger supercell, of 144 atoms whose images lie 15.3 Å apart, and corrected them likewise. That changed their energies by 0.00 eV at 0, −0.02 eV at −1 and 0.00 eV at −2. In that cell they and the perfect crystal were last relaxed with four k-points in place of one, which by itself changed their energies by up to 0.04 eV. One more state was run in that cell, but at a charge of +1, a carrier that was held in the first cell didn't stay localised there by our test, which can be too strict, so its energy is less sure. HSE06 wasn't run in that cell, and its energies at those charges are given the same changes. Any other charge takes the change of the nearest one that was repeated.", "As the Fermi level rises through the gap, the defect's charge goes from 0 to −2. (0/−2) lies 1.49 eV above the valence-band top and 0.15 eV below the conduction-band bottom. It takes more than one electron at once, but there the charge −1 lies 0.03 eV higher, so near that a negative U isn't shown. No positive state was found to be stable in the gap (though the crossing (+1/0) lies only 0.50 eV inside the valence band).", "At a charge of 0, with four unpaired electrons and 90% of the atoms' spin on one Fe, it has 4 S at 2.36 to 2.65 Å, where Ge had 3 S at 2.43 Å, and lies 0.7 Å off the site. At a charge of −2, with four unpaired electrons and 86% of the atoms' spin on one Fe, it has 3 S at 2.39 to 2.45 Å and 2 Ge at 2.64 Å, where Ge had 3 S at 2.43 Å (of which 1 S is now 3.54 Å away), and lies 1.2 Å off the site.", "The defect's own relaxation in HSE06 gained 0.03 eV at +1, 0.03 eV at 0, 0.04 eV at −1 and 0.07 eV at −2.", "The following capture's numbers are only for information, and aren't settled, since one of its two states isn't counted as stable. At a charge of −2 the defect can capture a hole from the valence-band top, which frees 1.46 eV. The atoms then move, by 9.4 amu^½ Å in mass-weighted distance, and give 0.46 eV to phonons, so the emission peaks at 1.00 eV. Of that relaxation, 0.04 eV is the correction for the cell's size, mostly for the ions' polarisation beyond it. The motion and its forces are only those within the cell. By the forces that set off that motion, the phonons' mean energy is 16 meV, and so the Huang–Rhys factor is 30. That makes the band 0.20 eV wide at half its height in the cold, and 0.37 eV at 300 K. The two states' parabolas cross 0.54 eV up, which is the classical barrier to capture without light. Any error in HSE06's gap passes into these energies. This capture is at the level (−1/−2), 1.46 eV above the valence-band top and 0.18 eV below the conduction-band bottom. That isn't among the levels above, since the state at a charge of −1 misses being stable by 0.03 eV where it comes nearest. In that state, with three unpaired electrons and 92% of the atoms' spin on one Fe, it has 4 S at 2.41 to 2.59 Å, where Ge had 3 S at 2.43 Å, and lies 0.7 Å off the site.", "Where Fe has a partly filled d or f shell, its levels are less sure, since its starting structures and spins come from semilocal functionals, and a hybrid too can misplace such a shell. That near the conduction-band bottom, and at so high a charge, (0/−2) may not lie in the gap at all, given the error of the correction for the cell's size."], "on DD-RSH-CAM": ["Our DFT code then relaxed the perfect cell and seven of the defect's structures in DD-RSH-CAM, on the same lattice but without dispersion forces. The perfect cell's atoms moved by up to 0.01 Å, which gained 0.01 eV, and the defect's structures were given the same moves beforehand. The valence-band top and the gap of 1.57 eV are DD-RSH-CAM's by our DFT code for the crystal's own cell, whose atoms were relaxed likewise, but on a k-mesh and with its symmetry kept. That widened the gap by 0.01 eV. DD-RSH-CAM's share of exact exchange falls from 100% at short range to 9% at long range, which is the inverse of the crystal's electronic permittivity, and is half way between at 0.4 Å.", "A carrier is widely spread in the hybrid. Such an electron's level is less sure, and for interstitial 3d metals in Si has come out too shallow. The levels beside a charge of −1 aren't settled.", "At each structure's end our DFT code searched for a lower electronic state, with the net spin free. The atoms were held in that search, so it can miss a state that is lower only once they have moved. At a charge of +1 it found a state 0.12 eV lower, with a net moment of 3.0 μB, which isn't counted, since a carrier is in a band or a wide orbital there, which gains too much by exchange with itself in so small a cell. At a charge of −1 the state that counts is that search's, with five unpaired electrons, and lies 0.04 eV below the state with three unpaired electrons from which the search began, which is part of its gain on relaxing.", "At a charge of −1 the defect was also relaxed from the structure and spin that it has in HSE06, which gave no clearly lower state that it holds tightly. At a charge of −2 the defect was also relaxed from the structure and spin that it has in HSE06, which gave no clearly lower state that it holds tightly.", "With r²SCAN+rVV10, VASP also relaxed the states that are stable or nearly so in a larger supercell, of 144 atoms whose images lie 15.3 Å apart, and corrected them likewise. That changed their energies by 0.00 eV at 0, −0.02 eV at −1 and 0.00 eV at −2. In that cell they and the perfect crystal were last relaxed with four k-points in place of one, which by itself changed their energies by up to 0.04 eV. One more state was run in that cell, but at a charge of +1, a carrier that was held in the first cell didn't stay localised there by our test, which can be too strict, so its energy is less sure. DD-RSH-CAM wasn't run in that cell, and its energies at those charges are given the same changes. Any other charge takes the change of the nearest one that was repeated.", "As the Fermi level rises through the gap, the defect's charge seems to go from 0 to −1, then −2. (0/−1) isn't settled, and came out 1.47 eV above the valence-band top and 0.11 eV below the conduction-band bottom. (−1/−2) isn't settled, and came out 1.51 eV above the valence-band top and 0.07 eV below the conduction-band bottom. No positive state was found to be stable in the gap (though the crossing (+1/0) lies only 0.48 eV inside the valence band).", "That puts (0/−1) 0.49 eV and (−1/−2) 0.23 eV below HSE06's conduction-band bottom.", "At a charge of 0, with four unpaired electrons and 94% of the atoms' spin on one Fe, it has 4 S at 2.41 to 2.68 Å, where Ge had 3 S at 2.44 Å, and lies 0.6 Å off the site. At a charge of −1, with five unpaired electrons and 77% of the atoms' spin on one Fe, it has 4 S at 2.45 to 2.69 Å, where Ge had 3 S at 2.44 Å, and lies 0.6 Å off the site. At a charge of −2, with four unpaired electrons and 94% of the atoms' spin on one Fe, it has 4 S at 2.44 to 2.81 Å and 2 Ge at 2.79 Å, where Ge had 3 S at 2.44 Å, and lies 0.8 Å off the site.", "The defect's own relaxation in DD-RSH-CAM gained 0.09 eV at +1, 0.09 eV at 0, 0.23 eV at −1 and 0.33 eV at −2. At a charge of −1 a carrier has a wide orbital, which in so small a cell gains up to 0.15 eV too much by exchange with itself, so it may be bound that much less.", "Where Fe has a partly filled d or f shell, its levels are less sure, since its starting structures and spins come from semilocal functionals, and a hybrid too can misplace such a shell. That near the conduction-band bottom, and at so high a charge, (−1/−2) may not lie in the gap at all, given the error of the correction for the cell's size."]}, "run_times": ["HSE06 single point, with a search for lower states, in our DFT code, 2 runs (64 atoms): 522 to 626 s each on 8 vCPUs (AMD EPYC, Intel Xeon).", "HSE06 relaxation, with a search for lower states, in our DFT code, 7 runs (64 atoms): 269 to 5,113 s each on 8 vCPUs (AMD EPYC, Intel Xeon).", "HSE06 band edges of the host in our DFT code, 2 runs (16 atoms): 74 to 84 s each on 16 vCPUs (Intel Xeon).", "HSE06 relaxation of the host's own cell in our DFT code (16 atoms): 64 s on 8 vCPUs (Intel Xeon).", "DD-RSH-CAM single point, with a search for lower states, in our DFT code (64 atoms): 803 s on 8 vCPUs (Intel Xeon).", "DD-RSH-CAM relaxation, with a search for lower states, in our DFT code, 9 runs (64 atoms): 260 to 17,618 s each on 8 vCPUs (AMD EPYC, Intel Xeon).", "DD-RSH-CAM band edges of the host in our DFT code, 2 runs (16 atoms): 119 to 123 s each on 16 vCPUs (Intel Xeon).", "DD-RSH-CAM relaxation of the host's own cell in our DFT code (16 atoms): 215 s on 8 vCPUs (Intel Xeon).", "HSE06 single point of a reference in our DFT code, 2 runs (1 to 2 atoms): 22 to 43 s each on 8 vCPUs (AMD EPYC).", "r²SCAN+rVV10 single point, with a search for lower states, in our DFT code, 4 runs (64 atoms): 67 to 347 s each on 8 vCPUs (AMD EPYC, Intel Xeon).", "r²SCAN+rVV10 single point of a reference in our DFT code, 2 runs (1 to 2 atoms): 4 to 6 s each on 8 vCPUs (AMD EPYC, Intel Xeon)."]}